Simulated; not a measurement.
{"formula": "MoMnIrGe", "space_group": "F-43m", "property": "magnetocrystalline anisotropy and orbital moments", "method": {"name": "r²SCAN with spin–orbit coupling, by second variation with a local stand-in for r²SCAN's exchange–correlation kernel in the spins' response", "program": "dft", "known_error": "We haven't tested its orbital moments against measurements."}, "notes": ["Orbital moments are means over a site's atoms, within atomic spheres, in second variation, and positive where parallel to the atom's spin.", "The finest k-mesh has 729 points, with 44 empty bands and a smearing of 0.1 eV.", "The remaining notes are on the crystal's structure and ground state.", "r²SCAN can give a metal moments that are too large, or that the real one lacks, and can choose the wrong order."], "values": {"anisotropy_constant_MJ_per_m3": null, "spin_magnetisation_T": 0.43, "orbital_moments_μB": {"spins along a": {"Mo": 0.037, "Mn": 0.046, "Ir": -0.023}}}, "structure": {"cell": {"a": 6.08}, "sites": [["Mo", "4a", 0, 0, 0], ["Mn", "4c", 0.25, 0.25, 0.25], ["Ir", "4b", 0.5, 0.5, 0.5], ["Ge", "4d", 0.75, 0.75, 0.75]], "relaxed_in": "r²SCAN", "starting_structure": "a calculated one from the Alexandria database"}, "ground_state": {"method": "r²SCAN", "program": "dft", "energy_above_hull_meV_per_atom": 97, "magnetic_order": "ferrimagnetic"}, "notes_on_the_results": {"notes": ["Spin–orbit coupling is added to the collinear state by second variation. In r²SCAN the spin moments within atomic spheres are Mo −0.97, Mn 3.21, Ir 0.04 μB.", "The crystal and its order are cubic, so to second order in the coupling no direction is favoured. The fourth-order constant that is left isn't calculated. In a metal it is usually some hundredths of a MJ/m³, but can be much more where an atom has a large orbital moment."]}, "run_times": {"this_property": ["r²SCAN single point with force-theorem magnetic anisotropy (4 atoms, 9×9×9 k-mesh, spin-polarised): 15 s on 4 vCPUs (AMD EPYC)."]}}